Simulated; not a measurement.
{"formula": "TlPbTiBr6", "space_group": "P1", "property": "effective masses", "method": {"name": "r²SCAN+U+rVV10 without spin–orbit coupling or phonons, as the bare bands' conductivity masses, averaged over each edge's carriers at 300 K", "program": "The DFT code and BoltzTraP2 26.3.1"}, "notes": ["A carrier's mass is the harmonic mean over directions.", "The distance to the next band is the least at one k-point, among the states within 0.1 eV of the edge.", "A density-of-states mass is that of one band with both spins which would hold as many carriers.", "Spin–orbit coupling on its heavy atoms can change the masses markedly.", "The moments are held in their order, which a real crystal may have lost at 300 K. Another order, even of nearly the same energy, can halve or double a heavy mass.", "These masses can depend strongly on the U, and with the same U two codes differed by a quarter in one of our tests. Real carriers in such a crystal may hop as small polarons, which are left out.", "Coordinates of k are in the reciprocal axes of the conventional cell.", "The remaining notes are on the crystal's structure and ground state.", "In our tests on five chlorides and bromides, the gap in r²SCAN with a U was up to 1.5 eV too narrow.", "r²SCAN+U+rVV10 can choose the wrong magnetic order, or give one to a crystal that really has none.", "A U can give moments to a compound with one d electron that really has none, as it does the metal SrVO₃, and VO₂, whose ions really pair.", "With a U, an order of the d orbitals can distort a crystal far more than it really does."], "caution": "Some of these results are doubtful; see the notes after them.", "values": {"electron_mass_mₑ": 7.4, "electron_masses_by_direction_mₑ": {"at 12° from b": 4.8, "at 24° from [11−1]": 9.2, "at 24° from [101]": 11}, "electron_mass_within_layers_mₑ": 6.5, "electron_density_of_states_mass_mₑ": 7.1, "effective_density_of_conduction_states_at_300_K_per_cm3": 4.8e+20, "conduction_bottom_at": "near k = (−0.39, 0.06, 0.22)", "distance_to_the_next_conduction_band_of_its_spin_eV": 0.01, "distance_to_the_conduction_bottom_of_the_other_spin_eV": 0.57, "hole_mass_mₑ": 4.9, "hole_masses_by_direction_mₑ": {"at 8° from [1−11]": 3.0, "at 21° from [10−1]": 4.9, "at 16° from [111]": 13}, "hole_mass_within_layers_mₑ": 5.6, "hole_density_of_states_mass_mₑ": 5.0, "effective_density_of_valence_states_at_300_K_per_cm3": 2.8e+20, "valence_top_at": "near k = (0.28, 0.33, −0.33)", "distance_to_the_next_valence_band_of_its_spin_eV": 0.77, "distance_to_the_valence_top_of_the_other_spin_eV": 0.79}, "structure": {"cell": {"a": 5.995, "b": 7.231, "c": 7.241, "alpha": 61, "beta": 89.59, "gamma": 88.81}, "sites": [["Tl", "1a", 0, 0, 0], ["Pb", "1a", 0.6859, 0.6745, 0.6752], ["Ti", "1a", 0.7715, 0.3397, 0.3338], ["Br", "1a", 0.0271, 0.4476, 0], ["Br", "1a", 0.0266, 0.5556, 0.4428], ["Br", "1a", 0.0311, 0.0019, 0.5556], ["Br", "1a", 0.5388, 0.6779, 0.0876], ["Br", "1a", 0.5457, 0.1001, 0.2467], ["Br", "1a", 0.5475, 0.2576, 0.6739]], "relaxed_in": "r²SCAN+U+rVV10 (U = 1.4 eV on Ti)", "starting_structure": "a calculated one from the Alexandria database"}, "ground_state": {"method": "r²SCAN+U+rVV10", "program": "dft", "energy_above_hull_meV_per_atom": 23, "magnetic_order": "ferromagnetic", "kind_of_order_is_decided_in_this_method": false}, "notes_on_the_results": {"notes": ["HSE06 puts the conduction bottom at Γ, so the electrons' masses may differ from these.", "HSE06 puts the valence top at zone-boundary point k = (0.5, 0, 0), so the holes' masses may differ from these.", "The remaining notes are on the crystal's structure and ground state.", "The crystal's relaxation moved far from the starting structure.", "The crystal's relaxation began in space group P312 with 9 atoms in the primitive cell, and didn't keep that symmetry.", "The magnetic order is undecided, since the lowest states are too close to rank with confidence.", "The gap depends on the order: in r²SCAN+U+rVV10 and on the same k-points, another state, with opposed spins and no net moment, has a gap that is 0.07 eV wider."], "on_the_method": {"known_error": "We have no test on magnets or on bands as narrow as its electrons' and holes', whose masses depend strongly on the functional and the U, and whose real carriers often hop as small polarons."}}, "run_times": {"this_property": ["r²SCAN+U+rVV10 single point with band energies, 5 runs (9 atoms, 160 k-points, spin-polarised): from 35 s (bands at 2 k-points) to 78 s (bands at 320 k-points) on 16 vCPUs (Intel Xeon), summing to 4.8 min.", "BoltzTraP2, band interpolation and Boltzmann transport (9 atoms, 3 bands, 375 irreducible k-points): 3 s on 4 vCPUs (AMD EPYC).", "Together these used 77 vCPU-minutes."]}}